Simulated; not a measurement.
{"film": "Ru", "face": "Ru(10-15)", "precursor": "RuO4", "co_reactants": ["H2"], "about": "A calculated cycle of thermal atomic layer deposition (ALD), in growth on one face of the film itself, so it says nothing of nucleation on another material. Its values are calculated, and use a measurement only where they say so. The precursor and the process may never have been tried, and volatility wasn't calculated. * marks an adsorbed species, (g) a gas and (s) a solid. Formulas show which atoms are joined, and no multiple bonds.", "caveat": "In rev-vdW-DF2's tests of this slab with Cl, CO and an adatom, a finer k-mesh than the energies' moved an energy of adsorption by up to 0.01 eV (0.6%), a wider cell (where the site was the same) by 0.01 eV (0.6%), and more held layers by 0.13 eV (7.0%), where the percentages are of those energies' mean size.", "series": ["Thermal ALD on Ru(10-15) with H2, in which the metal's precursor changes", "Thermal ALD on Ru(10-15) from RuO4, in which the co-reactant changes", "Thermal ALD from RuO4 and H2, in which the film or its face changes"], "method": {"slab": "The slab was cut from the crystal at rev-vdW-DF2's lattice (a = 2.711, c = 4.276 Å), and is 7.2 Å thick, with its lowest 50% of atoms held. It has narrow (0001) terraces, between steps of both close-packed sorts.", "dft": "Plane-wave PAW DFT in our DFT code. Each adsorbed fragment and each step was calculated alone on a slab about 11 to 14 Å wide. Learned potentials proposed poses and paths, and rev-vdW-DF2 gave the structures and the adsorbates' harmonic vibrations. r²SCAN+rVV10, optB88-vdW and RPBE are single points on those. optB88-vdW is close kin to rev-vdW-DF2, so their agreement shows little. RPBE has no dispersion, and can leave a molecule unbound on those structures, which acts as a false barrier to its landing, so its kinetics means little for bulky precursors.", "network": "The steps were listed by rule: the loss of each ligand, the scissions of small fragments, chosen transfers of H and of ligands, and the ways to volatile products. A step outside that list may be faster. A metal complex or silane that any of our cycles doses is taken only in the pose in which it lands, even where a step makes it on the face. Some have a form that is lower by 0.2 to about 2 eV, so such a step can be far too slow.", "rates": "Harmonic transition-state theory, on the adsorbates' own modes less a saddle's lowest, with those under 50 cm⁻¹ raised to that, and ideal gases with their full entropy. There's no tunnelling, and equivalent paths count once. Diffusion and a molecule's landing in its adsorbed state are assumed to have no barrier. An atom joins or leaves a solid, with no barrier, as a bare adatom. On a flat face a lone one usually lies well above the solid, so the last ligand may leave more easily at a real step or island. A metal atom can also do so with one of the face's O, as at a kink, and in a further run with one halogen. Either can give etching, which may or may not be real. Where DFT's layers of a compound film's own elements, or of Al or Zn, gather into islands, atoms also pass straight between those and the solids, which can speed etching as well as growth, though a step's values are a lone adatom's. Other atoms first have to leave theirs.", "simulation": "Our own mean-field rate equations, with 15 sites a nm² and nothing fitted to measurements, ran from the clean face for up to 100 cycles. Residues can go on building up for thousands, so even a growth that isn't marked as still changing may later fall, or stop. By-products never return, one with a metal, Si or B but no C or H leaves no faster than its vapour pressure in that functional allows (where it isn't also a reactant, and the calculated solids and 100 Pa of O2 can make it up; RPBE's is often many powers of ten above the others', and can give false etching), and the face keeps its structure. In a cycle, residues stay on top and block the face, and a solid that their chemical potentials favour is only noted. The precursor was also run by itself, on the steps that all its cycles on this face share, and once more with its metal's carbides, nitrides, oxides and phosphides free to grow and one atomic layer of the film within reach. Any carbon of its own can also become graphite, with no barrier, in a third such run, and in no other. In those three its own O, and its N except on a nitride, are crowded as its other fragments are. No other solid has a surface of its own, so the model can miss the growth of an oxide that ends a real window. The cycles ended sooner only where they repeated exactly, or were very slow to integrate. Any others are marked as still changing if their deposit varied by over 5% plus 0.005 atoms a nm² in the last 30, unless they swing. A swing's mean can depend on the time steps. Bare foreign adatoms that are under 1e-20 a site name no solid, unless the face also holds islands of them, or bare carbon chains.", "crowding": "A fragment's binding weakens as in DFT's layers of it, or of one with the same two or more atoms other than H, and steeply beyond the densest, which a small cell can make too sharp for a large ligand. Any other, and NH3, is raised by the layer's spreading pressure times its van der Waals footprint, and if it's volatile by at most its binding. Any attraction in DFT's layers is left out, unless single atoms gather into islands. A gas with a calculated vapour pressure counts as volatile above 1e-4 Pa, a sharp switch that can itself start or stop the growth. Only this cycle's own layers lend their curves, so another cycle on this face may crowd the same fragment differently. A molecule that may lie on top of the layer takes almost no room, so one that evaporates slowly can pile up past a layer. A metal complex's saddle is raised as its reactants are, and any other by the mean of its two sides. There are no hydrogen bonds between unlike species, so NH3 and H2O are hindered too much. In 5678 of our rev-vdW-DF2 calculations of a fragment or a saddle in a layer of another, made after this rule was chosen, the mean rise was 0.52 eV, and 0.80 eV by this rule, whose mean error was 0.50 eV (77% of the rises' mean size). 40% of those layers were of O, CO, Cl or F, and 75% on pure metals. A full layer can jam, since a step's products need their whole size in it, which can give a false lack of growth. Growth can be very sensitive to those sizes: making one residue 7% smaller cut one cycle's a hundredfold, and giving fragments that differ only in H their own sizes, in place of one, moved some onsets by over 200 K, in several functionals alike. The model also assumes that H crowds only H, that bare metal atoms crowd only each other, that a co-reactant's own O, N, halogen, Si, B, Al or Zn species crowd only each other (but for O beside a halide or oxide precursor), and that all the rest crowd each other. In DFT's layers those groups do crowd each other. The assumption stands in for a real layer's defects and for reactions on top of it, so the groups' amounts can add up to more than a real face holds. One further run has a single group."}, "checks_against_measurements": ["This model missed our pass mark against published processes (70% of each outcome right, and temperatures within 50 K, better than guessing their median and 75% in order). So did an earlier version, whose cases guided its changes. It ran at its own doses, on flat faces, and is fitted to no case, but wasn't built blind to any. Growth counted, self-limited or not, at any temperature that the paper tried, unless one foreign solid stayed favoured. The figures are rev-vdW-DF2's. Its new cases are too few for a pass. Of 6 processes that grew the metal, it grew it in 3, but all of those are just old cases with one more dose. In 6 that grew an oxide or a nitride, it grew no metal, but nothing else either. For 7 precursors, its temperatures of decomposition were a mean 219 K from the published ones (42% of the absolute temperature; +162 K with its sign), or 120 K (23%; +40 K) if their carbon can become graphite, against 85 K for guessing their median. Many of the published ones are only upper bounds, and one is disputed. On the old cases, which are no test of the changes, it grew the metal in 19 of the 24 that did (RPBE in 4, and rev-vdW-DF2 in 2 if every adsorbate crowds every other), and wrongly in 3 of the 11 that didn't. It was off by 78 K (16%; +58 K) in 18 lowest reported temperatures of growth, against 47 K for guessing, and by 267 K (50%; +255 K) in 8 of decomposition, or 126 K (24%; +37 K) with graphite, against 86 K. Temperatures outside 50 to 650 °C count as those ends, and without graphite 9 of the 15 precursors didn't decompose below 650 °C. Most of the processes that grew the metal burn the ligands of Ru, Rh or Ir, and none confirms the model's growth from a chloride, or of a silicide or an aluminide.", "Against the tabulated enthalpies of 26 whole reactions of 12 precursors (halides, carbonyls and RuO₄), for each molecule of precursor, the mean absolute error was 1.57 eV (47% of the mean size) in rev-vdW-DF2, 1.59 (47%) in r²SCAN+rVV10, 1.94 (57%) in optB88-vdW and 1.76 (52%) in RPBE. Every one was too far uphill in every method, so the methods' spread doesn't show this error. VASP repeated three of them in all but RPBE, and was a further 0.05 to 0.36 eV uphill (2% to 13% of the error). In rev-vdW-DF2, 93 differences between them of over 0.3 eV (5.1 on average) were 15% off, and 95% had the right sign. So rev-vdW-DF2 missed our pass mark (0.5 eV and 15%). For 3 that burn two precursors' ligands, the mean absolute error was 5.53 eV (8.9% of the mean size) in rev-vdW-DF2, 4.46 (7.1%) in r²SCAN+rVV10, 5.67 (9.1%) in optB88-vdW and 4.88 (7.8%) in RPBE. So rev-vdW-DF2 missed our pass mark (the same).", "Against 15 barriers of small molecules on Ru, Rh, Ir and NiAl, derived from measurements (three are those of functionals that match molecular beams, one of them RPBE), the mean absolute error was 0.41 eV (46% of the mean size) in rev-vdW-DF2, 0.50 (55%) in r²SCAN+rVV10, 0.35 (39%) in optB88-vdW and 0.16 (18%) in RPBE. On average rev-vdW-DF2 put the 7 from the gas 0.56 eV (77%) too low, the 5 splittings on the surface 0.29 eV (31%) too low and the 3 recombinations 0.28 eV (22%) too high. In rev-vdW-DF2, 29 differences between them of over 0.2 eV (0.87 on average) were 58% off, and 86% had the right sign. So rev-vdW-DF2 missed our pass mark (0.2 eV and 25%, with differences under 50% off and 85% right in sign). RPBE met it. Trends between faces are barely tested. No measured case had a halogen, a precursor or a large ligand, or was on Mo or a silicide.", "Against 9 binding energies of H, O and small molecules on Ru, Rh and Ir, derived from measurements, the mean absolute error was 0.33 eV (29% of the mean size) in rev-vdW-DF2, 0.49 (43%) in r²SCAN+rVV10, 0.33 (29%) in optB88-vdW and 0.29 (25%) in RPBE. In rev-vdW-DF2, all of them were too strong. RPBE's error is mostly that of NH₃ and two alkanes, which it binds too weakly or not at all. So rev-vdW-DF2 missed our pass mark (0.2 eV and 25%, with differences under 50% off and 85% right in sign). Trends between faces are barely tested. No measured case had a halogen, a precursor or a large ligand, or was on Mo or a compound."], "this_network": {"fragments": 14, "steps": {"with a saddle": 19}, "layers": 3}, "how_steps_are_given": "All are for the bare face, and count from reactants that lie apart, so crowding changes them. A rate is the constant times each reactant's coverage, and a landing's is for one site at its dose's pressure. The lists of fastest steps rank only scissions, chosen transfers and desorption, and not additions or most other reverse steps, which may be faster.", "cycle": {"simulation": "rev-vdW-DF2's at 275 °C", "outcome": "self-limited growth", "its last cycle's balance for each Ru atom, to two figures, without traces but with side reactions, which an endless supply of gas can make huge": "RuO4(g) + 4 H2(g) → Ru(s) + 4 H2O(g)", "route": "One closed route along that cycle's net flows, for one unit of Ru. Others run beside it, so its net reaction needn't be the balance.", "net": {"reaction": "RuO4(g) + 4 H2(g) → Ru(s) + 4 H2O(g)", "electronic energy, and free energy at 200, 300 and 400 °C with each gas at 1 bar, in eV": {"rev-vdW-DF2": [-6.41, -5.45, -5.4, -5.34], "r²SCAN+rVV10": [-7.19, -6.22, -6.18, -6.12], "optB88-vdW": [-6.09, -5.13, -5.08, -5.02], "RPBE": [-5.98, -5.02, -4.97, -4.91]}, "by_other_methods": {"about": "Enthalpy at 298 K, partly from measurement. The gases and the solid's free atoms are in each method, in Gaussians, with rev-vdW-DF2's vibrations. It has no spin–orbit coupling, whose lowering of a heavy atom would put deposition further downhill. No rate or simulation uses it. Against the tabulated enthalpies of 12 reductions of gaseous halides and oxides by H₂, the mean absolute error was 0.46 eV (20% of the mean size) in ωB97M-V, 0.55 (23%) in ωB97M(2) and 0.35 (15%) in CCSD(T). So ωB97M-V missed our pass mark (0.5 eV and 15%). On the 26 reactions by which the slabs' methods were checked, the mean absolute error was 0.72 eV (21% of the mean size) in ωB97M-V, 0.85 (25%) in ωB97M(2) and 0.32 (9.4%) in CCSD(T). On the 3 that burn ligands, the mean absolute error was 1.68 eV (2.7% of the mean size) in ωB97M-V, 1.68 (2.7%) in ωB97M(2) and 0.32 (2.1%) in CCSD(T) (on the 1 that gave a value). No scored case had Rh or Ir.", "enthalpy_at_25_°C_eV": {"CCSD(T)": -7.99, "ωB97M-V": -9.75, "ωB97M(2)": -7.31}}}, "doses": [{"dose": "RuO4", "sum": "RuO4(g) → RuO4*", "steps": [{"step": "RuO4(g) → RuO4*", "rev-vdW-DF2": [-6.56, 0.0, 3.8, 3.8, 3.7], "r²SCAN+rVV10": [-7.36, 0.0, 3.8, 3.8, 3.7], "optB88-vdW": [-6.55, 0.0, 3.8, 3.8, 3.7], "RPBE": [-4.66, 0.0, 3.8, 3.8, 3.7]}]}, {"dose": "H2", "sum": "RuO4* + 4 H2(g) → Ru(s) + 4 H2O(g)", "steps": [{"step": "RuO4* → RuO3* + O*, with no saddle by assumption", "note": "Many starts of RuO4* fell apart as they relaxed on the learned potential PET-MAD, so the simulation lets it split and rejoin with no saddle, beside any path that has one. DFT didn't test that.", "reaction_energy_eV": {"rev-vdW-DF2": -0.93, "r²SCAN+rVV10": -0.97, "optB88-vdW": -0.92, "RPBE": -1.08}}, {"step": "RuO3* → RuO2* + O*", "rev-vdW-DF2": [-1.0, 0.16, 11.2, 11.5, 11.8], "r²SCAN+rVV10": [-1.1, 0.15, 11.4, 11.7, 11.9], "optB88-vdW": [-0.95, 0.16, 11.3, 11.6, 11.8], "RPBE": [-1.06, 0.15, 11.4, 11.6, 11.8], "bonds_at_the_saddle": "Ru–O 2.48 Å", "log10_prefactor": 13.0}, {"step": "H2(g) → H2*", "times": "4", "rev-vdW-DF2": [-0.61, 0.0, 5.8, 5.7, 5.7], "r²SCAN+rVV10": [-0.76, 0.0, 5.8, 5.7, 5.7], "optB88-vdW": [-0.55, 0.0, 5.8, 5.7, 5.7], "RPBE": [-0.41, 0.0, 5.8, 5.7, 5.7]}, {"step": "H2* → 2 H*, with no saddle by assumption", "times": "4", "note": "Many starts of H2* fell apart as they relaxed on the learned potential PET-MAD, so the simulation lets it split and rejoin with no saddle, beside any path that has one. DFT didn't test that.", "reaction_energy_eV": {"rev-vdW-DF2": -0.68, "r²SCAN+rVV10": -0.75, "optB88-vdW": -0.67, "RPBE": -0.64}}, {"step": "RuO2* + H* → RuO(OH)*", "rev-vdW-DF2": [0.27, 1.05, 2.5, 4.4, 5.7], "r²SCAN+rVV10": [0.28, 1.16, 1.4, 3.5, 4.9], "optB88-vdW": [0.27, 1.1, 2.0, 4.0, 5.4], "RPBE": [0.26, 1.11, 1.9, 3.9, 5.3], "bonds_at_the_saddle": "O–H 1.39 Å", "log10_prefactor": 13.6}, {"step": "RuO(OH)* → RuO* + OH*", "rev-vdW-DF2": [-0.46, 0.29, 9.7, 10.3, 10.6], "r²SCAN+rVV10": [-0.47, 0.3, 9.7, 10.2, 10.6], "optB88-vdW": [-0.46, 0.28, 9.8, 10.3, 10.7], "RPBE": [-0.54, 0.28, 9.8, 10.3, 10.7], "bonds_at_the_saddle": "Ru–O 2.61 Å", "log10_prefactor": 12.8}, {"step": "RuO* → Ru(s) + O*, as at a kink, with no saddle by assumption", "reaction_energy_eV": {"rev-vdW-DF2": -0.44, "r²SCAN+rVV10": -0.44, "optB88-vdW": -0.43, "RPBE": -0.41}}, {"step": "H* + O* → OH*", "times": "3", "rev-vdW-DF2": [0.39, 1.27, 0.4, 2.7, 4.3], "r²SCAN+rVV10": [0.43, 1.38, -0.8, 1.6, 3.4], "optB88-vdW": [0.38, 1.32, -0.2, 2.2, 3.9], "RPBE": [0.34, 1.34, -0.4, 2.0, 3.7], "bonds_at_the_saddle": "O–H 1.42 Å", "log10_prefactor": 13.8}, {"step": "OH* + H* → H2O*", "times": "4", "rev-vdW-DF2": [0.83, 1.33, -0.3, 2.0, 3.7], "r²SCAN+rVV10": [0.91, 1.45, -1.6, 1.0, 2.8], "optB88-vdW": [0.84, 1.39, -0.9, 1.5, 3.3], "RPBE": [0.77, 1.46, -1.8, 0.8, 2.7], "bonds_at_the_saddle": "O–H 1.33 Å", "log10_prefactor": 13.7}, {"step": "H2O* → H2O(g)", "times": "4", "rev-vdW-DF2": [0.84, 0.84, 6.6, 8.0, 9.0], "r²SCAN+rVV10": [1.0, 1.0, 4.9, 6.6, 7.8], "optB88-vdW": [0.83, 0.83, 6.7, 8.1, 9.0], "RPBE": [0.41, 0.41, 11.2, 11.8, 12.2], "log10_prefactor": 15.4}]}]}, "competing_reactions": {"fastest_steps_of_each_reactant_and_ligand": {"RuO4*": [{"step": "RuO4* → RuO3* + O*, with no saddle by assumption", "values": "as above"}, {"step": "RuO4* → RuO3* + O*", "rev-vdW-DF2": [-0.93, 0.1, 11.9, 12.1, 12.2], "r²SCAN+rVV10": [-0.97, 0.1, 11.9, 12.0, 12.2], "optB88-vdW": [-0.92, 0.1, 11.9, 12.1, 12.2], "RPBE": [-1.08, 0.09, 12.0, 12.2, 12.3], "bonds_at_the_saddle": "Ru–O 2.46 Å", "log10_prefactor": 12.9}, {"step": "RuO4* → RuO4(g)", "rev-vdW-DF2": [6.56, 6.56, -52.1, -40.0, -31.6], "r²SCAN+rVV10": [7.36, 7.36, -60.6, -47.0, -37.5], "optB88-vdW": [6.55, 6.55, -52.0, -39.9, -31.5], "RPBE": [4.66, 4.66, -31.9, -23.3, -17.4], "log10_prefactor": 17.7}], "H2*": [{"step": "H2* → 2 H*, with no saddle by assumption", "values": "as above"}, {"step": "H2* → 2 H*", "rev-vdW-DF2": [-0.68, 0.11, 12.3, 12.5, 12.6], "r²SCAN+rVV10": [-0.75, 0.07, 12.7, 12.8, 12.8], "optB88-vdW": [-0.67, 0.12, 12.1, 12.3, 12.4], "RPBE": [-0.64, 0.13, 12.1, 12.2, 12.4], "bonds_at_the_saddle": "H–H 1.23 Å", "log10_prefactor": 13.4}, {"step": "H2* → H2(g)", "rev-vdW-DF2": [0.61, 0.61, 7.9, 9.0, 9.7], "r²SCAN+rVV10": [0.76, 0.76, 6.3, 7.6, 8.5], "optB88-vdW": [0.55, 0.55, 8.5, 9.5, 10.1], "RPBE": [0.41, 0.41, 10.0, 10.7, 11.1], "log10_prefactor": 14.3}]}, "the_precursor_alone": {"gases_given_off_less_taken_up_per_nm2": {"RuO4(g)": -4.2, "O2(g)": 0.28, "RuO3(g)": 0.018}, "left_on_each_nm2": {"RuO4*": 4.0, "O*": 0.36}, "one_of_its_routes": "RuO4(g) → RuO4*", "steps": [{"step": "RuO4(g) → RuO4*", "values": "as above"}]}, "by_thermodynamics": {"RuO4": {"reaction": "Ru(s) + RuO4(g) → 2 RuO2(s)", "electronic energy, and free energy at 200, 300 and 400 °C with each gas at 1 bar, in eV": {"rev-vdW-DF2": [-3.74, -2.61, -2.39, -2.17], "r²SCAN+rVV10": [-4.71, -3.58, -3.36, -3.14], "optB88-vdW": [-4.13, -3.0, -2.77, -2.55], "RPBE": [-1.54, -0.41, -0.18, 0.04]}}, "H2": "none"}, "decomposition_in_the_gas": {"method": "Single points in Gaussian bases in our DFT code, on PBE0-D3(BJ) structures, for the single steps that a search with the learned potential OrbMol-v2 found likeliest. Saddles have transition-state theory's rates, and bonds that break without one a ceiling, from rejoining at every collision. Surfaces, chains and routes of several steps aren't counted, and can be far faster. Against 5 measured rates of silanes' and aluminium alkyls' eliminations at high pressure, the rates were off by a mean factor of 18.1 in ωB97M-V, 19.8 in PBE0-D3(BJ) and 86.0 in r²SCAN-D4. So ωB97M-V missed our pass mark (tenfold, with differences under 50% off and 85% right in sign). No transition metal's rate was checked, nor the slowing at low pressure. These rates aren't in the simulation.", "RuO4": {"fastest_at_400_°C": "RuO4 → RuO3 + O", "doubts": ["Some of these results are doubtful; see the notes after them."], "log10 of a ceiling on the calculated channels' forward rate per second at 200, 300 and 400 °C": {"ωB97M-V": [-20.2, -14.3, -10.3], "PBE0-D3(BJ)": [-25.2, -18.4, -13.7], "r²SCAN-D4": [-33.4, -25.1, -19.3], "ωB97M(2)": [-27.5, -20.3, -15.3], "CCSD(T)": [-25.0, -18.2, -13.6]}, "notes_on_the_results": {"doubts": ["The total lacks RuO4 → RuO2 + O2, which has no rate but may be faster."]}}, "H2": {"fastest_at_400_°C": "H2 → 2 H", "log10 of a ceiling on the calculated channels' forward rate per second at 200, 300 and 400 °C": {"ωB97M-V": [-39.8, -31.6, -25.8], "PBE0-D3(BJ)": [-38.0, -30.1, -24.5], "r²SCAN-D4": [-39.4, -31.3, -25.6], "ωB97M(2)": [-39.8, -31.6, -25.8], "CCSD(T)": [-40.2, -31.9, -26.1]}}}}, "simulated_growth": {"about": "Simulated every 25 °C. Growth is the metal's atoms a nm² in the last cycle, and counts from 0.15. That deposit may then still be changing, by tenfold or more. What one reactant deposits otherwise is named at about that share, and etching is a net loss of the metal. Such rates assume an endless supply of gas. Self-limited growth needn't be saturated, since the cycle may clear the residues that stop a reactant by itself. A window is where growth is self-limited, the metal's share of the deposit is within 9 at.% of the film's, the precursor doesn't go on depositing with its residues, and no foreign solid is named. One is named only if it's favoured at the end of every dose (in unlimited growth, of the precursor's), among the elements and the incomplete set of compounds, nearly all binary, that were calculated. The face also has to hold over one atom a nm² of each of its foreign elements, even if only in whole ligands, so a solid may be favoured within a window too. Of several, the one that gains most for each of its atoms is named, though another may be more stable. Where the cycles swing, and no solid passes that test in all of them, one that passes it in over half of them is named. All four functionals put every checked deposition from a halide, a carbonyl or RuO4 too far uphill, by about half of its enthalpy's mean size, so a lack of growth, or etching, may be false even where they agree.", "doubt": "In the model all sites are alike, and each fragment and top has the best place that was found, so on this face every site can act as the step's edge, and the terraces have no paths of their own. RuO3 leaves as fast as its vapour pressure in the model allows at 425 to 650 °C in rev-vdW-DF2; 625 to 650 °C in r²SCAN+rVV10; 450 to 650 °C in optB88-vdW. That rate is an upper bound, and the pressure can be several powers of ten off, so any etching, onset or end of growth there is unsure. In rev-vdW-DF2 at 125 to 175 °C the cycles leave over 1.5 units of adsorbed oxide on each nm². It's crowded by its footprint, a rough rule on which the growth can depend strongly.", "rev-vdW-DF2": {"outcomes": {"50 to 100 °C": "self-limited growth", "125 to 175 °C": "no growth of Ru", "200 to 425 °C": "self-limited growth", "450 to 500 °C": "self-limited growth; the precursor by itself deposits more if its residues can form RuO2", "525 to 650 °C": "unlimited growth, with solid RuO2 favoured; the precursor by itself deposits more if its residues can form RuO2"}, "Ru from the precursor alone": [0, 0.011, 0, 0, 0, 0.029, 0.073], "the same if its residues can form solids": [0, 0.011, 0.019, 0, 0, 0.1, 0.98], "where_the_layer_swings_from_cycle_to_cycle_so_that_the_last_ones'_mean_is_given": "50 °C"}, "r²SCAN+rVV10": {"outcomes": {"50 to 125 °C": "no growth of Ru, with solid RuO2 favoured", "150 to 200 °C": "no growth of Ru", "225 °C": "no growth of Ru, with solid RuO2 favoured", "250 to 425 °C": "self-limited growth", "450 to 500 °C": "self-limited growth; the precursor by itself deposits more if its residues can form RuO2", "525 to 650 °C": "unlimited growth, with solid RuO2 favoured; the precursor by itself deposits more if its residues can form RuO2"}, "Ru from the precursor alone": [0, 0, 0, 0, 0, 0.0083, 0.073], "the same if its residues can form solids": [0, 0, 0.029, 0, 0, 0.013, 0.13], "at_225_°C_where_the_cycles_give_no_growth": {"left_on_each_nm2": {"RuO4*": 5.1, "H*": 1.7}, "most_limiting_step": "RuO4* + H* → RuO3(OH)*, in the dose and purge of H2. Its barrier on the bare face is 1.21 eV. Made ten times faster both ways, it raises the growth a few cycles later from 0.084 to 4.9, the most of 9 tried that pile up no residue."}}, "optB88-vdW": {"outcomes": {"50 °C": "self-limited growth", "75 °C": "no growth of Ru", "100 °C": "self-limited growth", "125 to 175 °C": "no growth of Ru", "200 °C": "no growth of Ru, with solid RuO2 favoured", "225 to 375 °C": "self-limited growth", "400 to 500 °C": "self-limited growth; the precursor by itself deposits more if its residues can form RuO2", "525 to 650 °C": "unlimited growth, with solid RuO2 favoured; the precursor by itself deposits more if its residues can form RuO2"}, "Ru from the precursor alone": [0, 0.018, 0, 0, 0, 0.0058, 0.029], "the same if its residues can form solids": [0, 0.019, 0, 0, 0, 0.026, 1.2]}, "RPBE": {"outcomes": {"50 to 125 °C": "no growth of Ru", "150 to 275 °C": "self-limited growth", "300 to 650 °C": "etching"}, "Ru from the precursor alone": [0, -0.023, -0.11, -0.36, -3.0, -15, -58], "at_125_°C_where_the_cycles_give_no_growth": {"left_on_each_nm2": {"RuO3*": 0.11}, "most_limiting_step": "RuO4* + H* → RuO3(OH)*, in the dose and purge of H2. Its barrier on the bare face is 1.18 eV. Made ten times faster both ways, it raises the growth a few cycles later from 0.011 to 0.18, the most of 10 tried that pile up no residue."}}, "rev-vdW-DF2, if every adsorbate crowds every other": {"50 to 175 °C": "no growth of Ru", "200 °C": "no growth of Ru, with solid RuO2 favoured", "225 °C": "self-limited growth, with solid RuO2 favoured", "250 to 425 °C": "self-limited growth", "450 to 500 °C": "self-limited growth; the precursor by itself deposits more if its residues can form RuO2", "525 to 650 °C": "unlimited growth, with solid RuO2 favoured; the precursor by itself deposits more if its residues can form RuO2"}}, "one_simulated_cycle": {"about": "Only the largest amounts are given.", "doses": [{"dose": "RuO4", "gases_given_off_less_taken_up": {"O2(g)": 0.012}, "left_after_its_purge": {"RuO4*": 4.5, "O*": 0.2}}, {"dose": "H2", "gases_given_off_less_taken_up": {"H2(g)": -17, "H2O(g)": 17}, "left_after_its_purge": {"O*": 0.95}}]}, "simulated_window_up_to_400_°C": {"r²SCAN+rVV10": "250 to 400 °C", "optB88-vdW": "50, 100 and 225 to 375 °C", "RPBE": "150 to 275 °C", "rev-vdW-DF2, if every adsorbate crowds every other": "250 to 400 °C", "caveat": "Within rev-vdW-DF2's window, a long dose of the precursor by itself favours solid RuO2. It might go on decomposing on that solid, which the model can't show, so a real window may end far lower.", "solids_within_a_cycle": "The model keeps such atoms on top, for another dose to remove, so a real film may be less pure, or that solid.", "self-limited growth, without the window's other conditions": {"r²SCAN+rVV10": "250 to 400 °C", "optB88-vdW": "50, 100 and 225 to 400 °C", "RPBE": "150 to 275 °C"}}}